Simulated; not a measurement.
{"formula": "AgNb2F12", "space_group": "P-1", "property": "electric field gradients and quadrupole couplings", "method": {"name": "r²SCAN+rVV10", "program": "dft", "known_error": "In our tests on 74 crystals, none a known magnet or with a U, 83 quadrupole couplings lay typically 10% from the measured ones, but small ones can be far off, and in four salts with nearly degenerate d orbitals Fe's Mössbauer splittings were mostly 1.6 to 3 times too large."}, "notes": ["The gradients are for atoms at rest. Vzz is the tensor's principal value of largest size. A coupling is the size of eQVzz/h, for the isotope's tabulated quadrupole moment Q (Stone, IAEA, INDC(NDS)-0833, 2021). A site's number counts its element's sites in the structure's order.", "The gradients are those of the magnetic state, whose order, uneven filling of the orbitals or slight distortion can give a site a gradient or an asymmetry that the structure's symmetry forbids. Where it makes a site's atoms differ, the largest is given. An NQR line leaves out the hyperfine field of that order, which would split it.", "The remaining notes are on the crystal's structure and ground state.", "Without a U, the gap in r²SCAN+rVV10 of a compound with moments on an open d shell can be several times too narrow.", "r²SCAN+rVV10 can choose the wrong magnetic order, or give one to a crystal that really has none."], "caution": "The crystal's structure or ground state is in some doubt; see the notes after the results.", "structure": {"cell": {"a": 4.973, "b": 5.422, "c": 8.81, "alpha": 76.46, "beta": 88.35, "gamma": 65.26}, "sites": [["Ag", "1a", 0, 0, 0], ["Nb", "2i", 0.2326, 0.5262, 0.7211], ["F", "2i", 0.1677, 0.2449, 0.2736], ["F", "2i", 0.1807, 0.2804, 0.6239], ["F", "2i", 0.1997, 0.2779, 0.9244], ["F", "2i", 0.2873, 0.7415, 0.8659], ["F", "2i", 0.2954, 0.7512, 0.5453], ["F", "2i", 0.3526, 0.6892, 0.2254]], "relaxed_in": "r²SCAN+rVV10", "starting_structure": "a guess, made by putting other elements into another crystal's structure, and relaxing or resizing it with learned potentials"}, "values": {"sites": {"Ag": {"Vzz_1e21_V_per_m2": -22.5, "asymmetry": 0.1}, "Nb": {"Vzz_1e21_V_per_m2": -5.99, "asymmetry": 0.33, "Vzz_axis": "towards a neighbouring F", "isotope": "93Nb", "quadrupole_coupling_size_MHz": 46.4, "highest_NQR_line_MHz": 7.66}, "F1": {"Vzz_1e21_V_per_m2": 3.79, "asymmetry": 0.21}, "F2": {"Vzz_1e21_V_per_m2": 3.58, "asymmetry": 0.09}, "F3": {"Vzz_1e21_V_per_m2": 11.3, "asymmetry": 0.27}, "F4": {"Vzz_1e21_V_per_m2": 10.7, "asymmetry": 0.27}, "F5": {"Vzz_1e21_V_per_m2": 2.84, "asymmetry": 0.4}, "F6": {"Vzz_1e21_V_per_m2": 5.12, "asymmetry": 0.19}}}, "ground_state": {"method": "r²SCAN+rVV10", "program": "dft", "energy_above_hull_meV_per_atom": 0, "magnetic_order": "ferromagnetic", "kind_of_order_is_decided_in_this_method": false}, "notes_on_the_results": {"notes": ["By Löwdin's projections, Nb's d orbitals hold 2.65 electrons, and dxy + dx²−y² − (dxz + dyz)/2 − dz² is −0.03, with z along the axis of Vzz. These counts move charge from anions to cations, so they compare only between sites with like neighbours, and to about 0.03 electron. A positive imbalance makes Vzz more positive, but uneven p orbitals, which aren't counted, often outweigh it.", "The remaining notes are on the crystal's structure and ground state.", "The magnetic order is undecided, since the lowest states are too close to rank with confidence."]}, "run_times": {"this_property": ["r²SCAN+rVV10 single point with electric field gradients (15 atoms, 216 k-points, spin-polarised): 51 s on 16 vCPUs (AMD EPYC).", "r²SCAN+rVV10 single point (15 atoms, 216 k-points, spin-polarised): 54 s on 16 vCPUs (AMD EPYC).", "Together these used 28 vCPU-minutes."]}}